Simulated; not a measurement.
{"formula": "ZnSnAs2", "space_group": "I-42d", "property": "the band gap in LAK, TASK, mTASK or HLE17, semilocal stand-ins for a hybrid", "method": {"name": "a meta-GGA made for gaps, starting from the crystal as relaxed in r²SCAN+rVV10", "program": "VASP 6.6.1", "settings": {"functional": "mTASK"}, "run_in": "mTASK", "in_general": "Each meta-GGA is self-consistent on the ground state's structure and magnetic order, without spin–orbit coupling. In our tests against measured gaps, mean errors for s–p semiconductors and wide-gap insulators were: TASK +0.1 and −0.5 eV, mTASK +0.4 and +0.5, LAK −0.2 and −2.4, HLE17 −0.3 and −1.7, and r²SCAN −0.6 and −2.5. All were low for oxides with empty d shells, and TASK averaged −0.7 in oxides and fluorides. VASP gives the levels, and our own scripts find the band edges. Any check in GPAW calls Libxc through a wrapper of our own for LAK and HLE17, and makes some of its PAW files afresh."}, "values": {"band_gap_in_mTASK_in_eV": 0.84, "excess_of_the_least_direct_gap_over_the_band_gap_in_mTASK_in_eV": 0}, "structure": {"cell": {"a": 5.84, "c": 11.715}, "sites": [["Zn", "4a", 0, 0, 0], ["Sn", "4b", 0, 0, 0.5], ["As", "8d", 0.2262, 0.25, 0.125]], "relaxed_in": "r²SCAN+rVV10", "starting_structure": "a measured one from the Crystallography Open Database"}, "notes_on_the_results": {"notes": ["Band gap in mTASK, by VASP, on the structure that r²SCAN+rVV10 gave: 0.84 eV, direct, at Γ.", "Band gap in r²SCAN+rVV10 itself, by our DFT code in the ground state: 0.37 eV, direct, at Γ."]}, "run_times": {"this_calculation": ["VASP, mTASK ground state and band-edge search (8 atoms, 5×5×5 k-mesh): 2.1 min on 16 vCPUs (AMD EPYC)."]}}